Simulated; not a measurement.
{"formula": "Sr2Pd6GeBi", "space_group": "C2/m", "property": "Bader charges", "method": {"name": "r²SCAN, with Bader's analysis of the density", "program": "our DFT code", "known_error": "In our tests on over 100 crystals, our DFT code's and VASP's mean charges of an element differed by 0.01 e in the median, and by about 0.3 e at most, in perchlorates, where our DFT code's match a calculation with all the electrons."}, "notes": ["Sites are numbered by element in the order of the structure's list, and are given only where an element's atoms differ by 0.05 e or more.", "A Bader charge is not an oxidation state: in a salt it's usually smaller, and in an alloy it also counts how the atoms share the space.", "Our own script averages the atoms' charges, and gives any maximum of the density on a bond between two like atoms of a non-metal or metalloid to those atoms.", "Electrons between the atoms, as in an electride, count as an atom's unless the density has a maximum there.", "The values leave out spin–orbit coupling."], "structure": {"cell": {"a": 12.15, "b": 5.604, "c": 8.675, "beta": 130.92}, "sites": [["Sr", "4i", 0.2533, 0, 0.7238], ["Pd", "4i", 0.2449, 0, 0.0994], ["Pd", "8j", 0.0125, 0.2465, 0.7771], ["Ge", "2a", 0, 0, 0], ["Bi", "2d", 0, 0.5, 0.5]], "relaxed_in": "r²SCAN", "starting_structure": "a calculated one from the Alexandria database"}, "values": {"mean_charges_e": {"Sr": 1.46, "Pd": -0.51, "Ge": 0.23, "Bi": -0.08}, "charges_of_unlike_sites_e": {"Pd1": -0.44, "Pd2": -0.55}, "mean_basin_volumes_Å3": {"Sr": 20.0, "Pd": 22.9, "Ge": 17.1, "Bi": 28.9}}, "ground_state": {"method": "r²SCAN", "program": "our DFT code", "energy_above_hull_meV_per_atom": 74, "magnetic_order": "none"}, "run_times": {"this_property": ["Our DFT code, r²SCAN single point with Bader charges (10 atoms, 384 k-points): 12 s on 16 vCPUs (AMD EPYC)."]}}